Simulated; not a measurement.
{"formula": "EuPt2(SO4)4", "space_group": "C2/m", "property": "relaxed structure and formation energy", "method": {"name": "r²SCAN", "program": "dft", "known_error": "On oxides and halides in our tests, it missed measured formation enthalpies by 0.07 eV per atom and volumes by 1% on average. Its competing phases and elements may have used any of our builds. Put on one zero, their energies agreed within 0.13 meV per atom in nine of ten, but about one magnetic run in fifty ended in another state."}, "notes": ["A learned potential took the relaxation's first steps, and DFT finished it. No distortion of lower symmetry was looked for, except any that an order of spins or orbitals brings, so the crystal may be unstable against one.", "The values with spin–orbit coupling rest on a further run, with no atom moved and the spins started along c. All the others leave it out.", "The hull is built from a list of measured and predicted phases of these elements, in the same method. Most of those were relaxed by a learned potential and then loosely by DFT, which in a few left the potential's cell as it was.", "In our tests the cohesive energies of 22 transition metals missed by 0.4 eV per atom on average, and a compound carries its elements' errors in proportion.", "A label such as Pt1 counts that element's sites, in the structure's order.", "Our list of phases has no other structure of this formula, so none was compared.", "r²SCAN can make the volume of a compound of divalent Eu 5% too small. It also binds trivalent Eu too weakly, by about 0.6 eV for each Eu atom beyond its usual error, in our test against measurement.", "r²SCAN can choose the wrong magnetic order in a metal."], "caution": "Some of these results are doubtful; see the notes after them.", "values": {"formation_energy_eV_per_atom": -1.424, "energy_above_hull_meV_per_atom": 0, "cohesive_energy_eV_per_atom": 4.5, "band_gap_eV": 0.0, "states_at_fermi_level_per_eV_per_atom": 0.36, "unenhanced_sommerfeld_coefficient_mJ_per_K2_per_mol_of_atoms": 0.85, "density_g_per_cm3": 4.64, "volume_Å3_per_atom": 14.41, "magnetic_order": "ferrimagnetic", "kind_of_order_is_decided_in_this_method": false, "net_moment_μB_per_formula_unit": 5.0, "formation_energy_with_spin_orbit_eV_per_atom": -1.427, "band_gap_with_spin_orbit_eV": 0.0, "states_at_fermi_level_with_spin_orbit_per_eV_per_atom": 0.44, "dimensions_of_bonding": 3, "is_polar": false, "nearest_neighbours_Å": {"S–O": 1.45, "Pt–O": 1.97, "Eu–O": 2.46}, "neighbours": {"Eu": "8 O (4 at 2.46 and 4 at 2.48 Å) [EuO₈ cube]", "Pt1 and Pt2": "4 O at 1.97 to 1.98 Å [PtO₄ square]", "S": "4 O (2 at 1.45 and 2 at 1.52 Å)", "O1 and O3": "1 S at 1.52 Å and 1 Pt at 1.97 to 1.98 Å (S–O–Pt 120 to 122°)", "O2 and O4": "1 S at 1.45 Å and 1 Eu at 2.46 to 2.48 Å"}, "lowest_mixture_of_other_formulas": [{"formula": "PtSO4", "space_group": "P4_2/m", "share_of_atoms": 0.391, "formation_energy_eV_per_atom": -0.985, "structure_is_from": "OQMD"}, {"formula": "Eu2(SO4)3", "space_group": "C2/c", "share_of_atoms": 0.37, "formation_energy_eV_per_atom": -2.111, "structure_is_by_analogy": true}, {"formula": "Pt(SO4)2", "space_group": "C2/m", "share_of_atoms": 0.239, "formation_energy_eV_per_atom": -1.04, "structure_is_from": "OQMD"}], "energy_above_that_mixture_meV_per_atom": -9}, "structure": {"cell": {"a": 9.075, "b": 8.987, "c": 8.747, "beta": 111.66}, "sites": [["Eu", "2a", 0, 0, 0], ["Pt", "2c", 0, 0, 0.5], ["Pt", "2d", 0, 0.5, 0.5], ["S", "8j", 0.1607, 0.2492, 0.7401], ["O", "8j", 0.0153, 0.3483, 0.6683], ["O", "8j", 0.1364, 0.1595, 0.866], ["O", "8j", 0.1653, 0.1527, 0.599], ["O", "8j", 0.1954, 0.1632, 0.2048]], "relaxed_in": "r²SCAN", "before_relaxation": {"source": "a guess, made by putting other elements into another crystal's structure, and relaxing or resizing it with learned potentials", "space_group": "C2/m", "cell": {"a": 9.32, "b": 8.964, "c": 8.978, "beta": 112.51}, "sites": [["Eu", "2a", 0, 0, 0], ["Pt", "2c", 0, 0, 0.5], ["Pt", "2d", 0, 0.5, 0.5], ["S", "8j", 0.1529, 0.2486, 0.7438], ["O", "8j", 0.0122, 0.3488, 0.6647], ["O", "8j", 0.1188, 0.1612, 0.8615], ["O", "8j", 0.1643, 0.15, 0.6124], ["O", "8j", 0.2066, 0.165, 0.1931]]}}, "notes_on_the_results": {"notes": ["The states at the Fermi level are averaged over about 0.1 eV. Its bands overlap so little that this average may be what gives it most of them, so they and the Sommerfeld coefficient are only rough.", "Through its 8 O, Eu shares corners with 8 S. Through its 4 O, each Pt shares corners with 4 S. Through its 4 O, S shares corners with 2 Eu and 2 Pt.", "The formation energy is relative to distorted bcc Eu (antiferromagnetic in r²SCAN), fcc Pt, orthorhombic S₈ and O₂ molecules.", "Its Eu has a moment of about 6 μB, which marks it as trivalent, or nearly so. The real trivalent ion has no moment in its ground state, since its orbital moment, which is left out here, cancels its spin. r²SCAN also puts its one empty majority-spin 4f level at or just above the Fermi level, which closes any real gap or makes it far too narrow.", "The magnetic order is undecided, since the lowest states are too close to rank with confidence.", "Any gap is under 0.05 eV, as the valence and conduction bands touch or nearly do. r²SCAN puts europium's filled 4f states too high, which often closes a gap, and then makes its magnetic order unreliable. In that functional the crystal's electrons nearly fill whole bands, so the real one may well be a semiconductor."]}, "run_times": {"relaxation_and_ground_state": ["The learned potential PET-OMat, first guess at the structure, which DFT may not use (23 atoms): 9 s on 4 vCPUs (Intel Xeon).", "r²SCAN single point (23 atoms, 32 k-points, spin-polarised): 33 s on 4 vCPUs (Intel Xeon).", "r²SCAN single point, 24 runs (spin-polarised): from 11 s (23 atoms, 96 k-points, light settings) to 2.5 min (46 atoms, 144 k-points) on 16 vCPUs (Intel Xeon), summing to 18 min.", "r²SCAN relaxation (23 atoms, 128 k-points, spin-polarised, 8 steps): 64 s on 16 vCPUs (Intel Xeon).", "r²SCAN single point with band energies, 2 runs (23 atoms, 288 k-points, spin-polarised): 34 s (bands at 10 k-points) and 87 s (bands at 212 k-points) on 16 vCPUs.", "r²SCAN single point with density of states (23 atoms, 75 k-points, 600-point k-mesh for the density of states, spin-polarised): 39 s on 16 vCPUs (Intel Xeon).", "r²SCAN+SOC single point with density of states (23 atoms, 75 k-points, 600-point k-mesh for the density of states): 2.4 min on 16 vCPUs (Intel Xeon).", "Together these used 6.5 vCPU-hours."]}}